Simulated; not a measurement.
{"formula": "TiNb5Mo6", "space_group": "Immm", "property": "optical response and colour of a metal", "method": {"name": "r²SCAN", "program": "dft", "known_error": "In our tests on 21 metals, its reflectance near 633 nm missed the measured one by 4 percentage points in the median, but by 19 to 28 in copper, TiN and AuAl₂, and in an earlier test by 38 in VN."}, "notes": ["The spectrum is that of independent particles, without local fields or spin–orbit coupling. The free electrons' damping isn't calculated, but taken as 0.1 eV. The transitions between bands are smeared by 0.1 eV, and their lifetimes, which would smooth peaks and dips, are left out.", "A reflectance is a flat surface's at normal incidence, and the colour is that of its mirror reflection in daylight. They and ε are means over polarisations. The film is free-standing and has that mean ε, and the sunlight is AM1.5G. The sphere is far smaller than the wavelength, and a value for a range is a mean over photon energy.", "The lowest plasmon is taken as the first energy at which ε₁ rises through zero with an ε₂ under 2, or under 5 if that zero is sharp. The strongest peak of energy loss can lie far higher. Over 8 eV ε₁ often grazes zero, so the plasmon can be many eV wide, and another zero could have counted. Its energy hasn't been tested against measurement."], "values": {"unscreened_plasma_energy_of_free_electrons_eV": 7.12, "least_unscreened_plasma_energy_over_polarisations_eV": 6.7, "polarisation_of_plasmon_and_onset": "along b", "lowest_plasmon_eV": 11.03, "interband_onset_eV": null, "reflectance_percent": {"450 nm": 56, "550 nm": 55, "633 nm": 57, "650 nm": 58}, "permittivity_at_633_nm": {"ε1": -3.2, "ε2": 20}, "interband_ε2": {"0.5 eV": 87, "0.75 eV": 43, "1 eV": 33, "1.25 eV": 29, "1.5 eV": 22, "2 eV": 20, "3 eV": 21, "5 eV": 20}, "plasmonic_quality_−ε1/ε2_at_633_nm": 0.16, "colour_CIELAB": {"L*": 79, "a*": 2, "b*": -1, "C*": 2}, "sunlight_absorbed_by_an_opaque_piece_percent": 31, "daylight_through_a_10_nm_film_percent": 20, "width_of_hyperbolic_range_eV": 0.0, "absorption_of_a_small_sphere_in_water_um2_per_um3": {"400 to 700 nm": 12, "700 to 1350 nm": 3.8}, "mean_interband_ε2_from_800_to_2500_nm": 38}, "structure": {"cell": {"a": 4.536, "b": 6.42, "c": 13.607}, "sites": [["Ti", "2a", 0, 0, 0], ["Nb", "2d", 0.5, 0, 0.5], ["Nb", "4i", 0, 0, 0.3332], ["Nb", "4j", 0.5, 0, 0.1647], ["Mo", "4h", 0, 0.2494, 0.5], ["Mo", "8l", 0, 0.2504, 0.1668]], "relaxed_in": "r²SCAN", "starting_structure": "a calculated one from the Alexandria database"}, "ground_state": {"method": "r²SCAN", "program": "dft", "energy_above_hull_meV_per_atom": 17, "magnetic_order": "none"}, "notes_on_the_results": {"notes": ["The free electrons' plasma energy is 7.12 eV (6.7 along a, 7.7 along b and 7.0 along c). The plasmon is given for light polarised along b, where the crystal conducts best. That polarisation's ε₁ first rises through zero at 2.24 eV, but with an ε₂ of 21 that is too damped to count as a plasmon. The lowest zero that is sharp, or has little loss, is the plasmon at 11.03 eV.", "Up to 8 eV, the mean ε₂ of the transitions between bands has local peaks of 23 at 2.6 eV and 24 at 3.9 eV. For light polarised along b, the ε₂ of the transitions between bands is already over 1 at 0.3 eV, the lowest energy that is looked at, so no onset is given. A clear window, in which it stays under 1 just above the plasmon, is looked for only where the plasmon lies under 5 eV.", "The absorption of a small sphere of it in water has no strong, clear peak between 0.5 and 5 eV, but rises to 25 μm² per μm³ by 5 eV. The sphere's plasmon needs ε₁ near −3.5 and a small ε₂.", "From 2.18 eV to 2.24 eV, ε₁ is negative for one polarisation and positive for another. But to count as hyperbolic it has to be larger in size than ε₂ in both, and no such range is 0.05 eV wide. Within that stretch it comes nearest at 2.22 eV, where ε is 0.01 + 21i along a, −0.27 + 21i along b and 0.34 + 22i along c."]}, "run_times": {"this_property": ["r²SCAN single point with independent-particle optics (12 atoms, 320 k-points, 160-point k-mesh for the optics, 204 bands, k·p interpolation between the k-points): 3.7 min on 4 vCPUs (AMD EPYC)."]}}